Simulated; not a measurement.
{"formula": "SrLaFeTiO6", "space_group": "F-43m", "property": "lattice thermal conductivity", "of": {"temperature_K": 300}, "method": {"name": "harmonic phonons by finite displacements in r²SCAN+U", "program": "Our DFT code for the forces and phonopy 4.13 for the interpolation, with our own scripts for the force constants and sums", "known_error": "In our tests of r²SCAN, 11 of 136 crystals with a measured structure had an imaginary mode, and in 7 crystals whose lowest mode was at 20i to 73i cm⁻¹, VASP's lay within 9 cm⁻¹ of it."}, "notes": ["Its magnetic state has less symmetry than its space group, as has any distortion that comes with it, which can split modes, and where it makes two kinds of one named point, the softer is listed.", "The remaining notes are on the crystal's structure and ground state.", "In our tests on oxides, the gap in r²SCAN with a U missed measured ones by 0.5 eV on average, and was about as often too wide as too narrow.", "r²SCAN+U can choose the wrong magnetic order, or give one to a crystal that really has none."], "caution": "Some of these results are doubtful; see the notes after them.", "values": {"conductivity_W_per_m_K": null}, "structure": {"cell": {"a": 7.842}, "sites": [["Sr", "4a", 0, 0, 0], ["La", "4b", 0.5, 0.5, 0.5], ["Fe", "4c", 0.25, 0.25, 0.25], ["Ti", "4d", 0.75, 0.75, 0.75], ["O", "24g", 0.5029, 0.25, 0.25]], "relaxed_in": "r²SCAN+U (U = 2.5 eV on Fe and 1.4 eV on Ti)", "starting_structure": "a calculated one from the Materials Project"}, "ground_state": {"method": "r²SCAN+U", "program": "our DFT code", "energy_above_hull_meV_per_atom": 43, "magnetic_order": "antiferromagnetic"}, "notes_on_the_results": {"notes": ["No conductivity was calculated, since the Boltzmann equation needs every phonon to be real.", "There are imaginary modes at 4 of the 4 wavevectors that were calculated. The lowest calculated mode is 185i cm⁻¹ at Γ. It has 100% of its kinetic energy on O. O moves furthest. So the crystal would distort at 0 K, unless zero-point motion prevents it. Heat can make such a structure stable, which harmonic phonons can't show."]}, "run_times": {"this_property": ["Our DFT code, r²SCAN+U single point (20 atoms, 108 k-points, spin-polarised): 41 s on 4 vCPUs (AMD EPYC).", "Our DFT code, r²SCAN+U single point, 60 runs (spin-polarised): from 16 s (20 atoms, 108 k-points) to 91 s (40 atoms, 54 k-points) on 16 vCPUs (AMD EPYC), summing to 56 min.", "Our DFT code, PBEsol+U single point, 2 runs (20 atoms, spin-polarised): 25 s (32 k-points) and 80 s (196 k-points) on 4 vCPUs (AMD EPYC).", "Our DFT code, PBEsol+U relaxation (20 atoms, 32 k-points, spin-polarised, 5 steps): 33 s on 4 vCPUs (Intel Xeon Platinum 8488C).", "Our DFT code, PBEsol+U single point with band energies, 2 runs (20 atoms, 196 k-points, spin-polarised): 45 s (bands at 15 k-points) and 54 s (bands at 35 k-points) on 4 vCPUs (Intel Xeon 6975P-C).", "Our DFT code, PBEsol+U DFPT permittivity and Born charges with their ground state (20 atoms, 64 k-points, further k-points of its own for the field's response, spin-polarised): 90 s on 16 vCPUs (AMD EPYC).", "phonopy, phonon spectrum and thermal properties from given force constants (10 atoms): 5 s on 4 vCPUs (AMD EPYC).", "phonopy, phonon density of states from given force constants (10 atoms): 3 s on 4 vCPUs (AMD EPYC).", "Together these used 16 vCPU-hours."]}}